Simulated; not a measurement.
{"material": "BaHf₀.₇₅Ti₀.₂₅O₃/LaSc₀.₂₅In₀.₇₅O₃ on LaSc₀.₂₅In₀.₇₅O₃(001)", "family": "junctions of perovskite oxides", "design": {"substrate": "LaSc0.25In0.75O3", "face": "001", "first": "BaHf0.75Ti0.25O3", "second": "LaSc0.25In0.75O3"}, "junction": "BaHf₀.₇₅Ti₀.₂₅O₃/LaSc₀.₂₅In₀.₇₅O₃ on LaSc₀.₂₅In₀.₇₅O₃(001)", "structure": "perovskite", "substrate": "LaSc₀.₂₅In₀.₇₅O₃", "face": "(001)", "method": {"program": "dft", "version": "0.2.0 for most permittivities and relaxations of superlattices", "settings": "PAW at 520 eV. Each layer is relaxed in r²SCAN as a strained bulk crystal. Its band edges are those of a dielectric-dependent hybrid, which is PBE0 with its share of exact exchange set once to the inverse of the layer's electronic permittivity in r²SCAN. r²SCAN adds the shifts from a finer k-mesh and from spin–orbit coupling. The potentials at the atoms of an r²SCAN superlattice line up the two layers, whose middles are held while the interfaces relax, and the barriers are the mean of its two interfaces'."}, "check_against_measurements": {"summary": "The barrier for holes was compared with five measured junctions (Schafranek et al., 2011; Treske et al., 2015; Baniecki et al., 2017; Kim et al., 2019; Hoffmann et al., 2026), which are too few for a verdict. Two of the five are photoemission values that their authors think 0.3 and 0.4 eV too small, and two more junctions were left out since laboratories disagree. Its mean error was 0.58 eV in a value, more than the measured values' mean size of 0.34 eV, and 0.43 eV in a change between two junctions, which beats predicting no change (0.73 eV) only through one of the five. Two barriers calculated as 1.1 eV were measured as 0.16 and 0.30 eV, and one calculated as −0.54 eV as 0.15 eV. HSE06, which hadn't been chosen beforehand, did better on the same five, with 0.37 eV in a value and 0.16 eV in a change. The barrier for electrons did worse than predicting no change, with a mean error of 1.2 eV on six junctions, whose values were derived from valence offsets and gaps, or from tunnelling fits that their authors call underestimates (Kim et al., 2017 and 2019; Cho et al., 2021). Alloys and the gaps are unchecked.", "properties": {"barrier for holes": {"bar": "missed, with too few cases, an error in a change of 0.43 eV, against a bar of 0.35 and 0.73 for predicting no change, and an error in a value of 0.58 eV, against a bar of 0.17", "least_change_taken_as_resolved": "0.75 eV"}}, "failed": {"barrier for electrons": "an error in a change of 0.83 eV, against a bar of 0.13 and 0.27 for predicting no change"}}, "warnings": "An alloy is one small ordered cell, the interfaces are undoped, and the atoms don't vibrate. Whether a layer could be grown, or would relax its strain, separate or take another structure, is untested. Each bulk layer keeps a centre of inversion, so a ferroelectric is calculated unpolarised. The superlattice's free planes can polarise. In five junctions with a titanate, barring their moves in the plane changed the r²SCAN line-up by up to 0.05 eV. Relaxed in the DFT code's r²SCAN, eleven alloys' lattice constants lay from 0.1% below to 0.8% above the interpolated ones, so an alloy's strains can be out by that much. Two B cations in equal amounts are in rock-salt order, whose gap may be far from a random alloy's. The layers share an AO plane at one interface and a BO₂ plane at the other, and the barriers are the mean of the two. Those planes leave no charge even where the cations' valences differ, so any electron gas is left out.", "definitions": "The barrier for electrons is the second layer's conduction edge less the first's, and that for holes is the first's valence edge less the second's. Of the four methods, the last is the result, and the only one that the check against measurements speaks of. The substrate only sets the lattice in the plane. Strain is positive under tension, against a lattice that in an alloy is interpolated linearly between calculated ones.", "barriers_from_the_first_layer_into_the_second_eV": {"r²SCAN": {"electrons": 1.299, "holes": -0.126}, "HSE06": {"electrons": 1.118, "holes": -0.199}, "dielectric-dependent hybrid": {"electrons": 1.127, "holes": -0.146}, "that hybrid with spin–orbit coupling": {"electrons": 1.135, "holes": -0.148}}, "calculated_alignment": "staggered (type II)", "layers": [{"material": "BaHf₀.₇₅Ti₀.₂₅O₃", "is_an_ordered_model_of_an_alloy": true, "strains_along_the_cell_vectors_in_the_plane_percent": [-0.53, -0.53], "principal_strains_in_the_plane_percent": [-0.53, -0.53], "strain_along_the_growth_percent": 0.31, "mean_bonds_A": {"Hf–O": 2.08, "Ti–O": 2.002}, "mean_B_O_B_angles_degrees": {"in the plane": 179.6, "across the plane": 179.9}, "electronic_permittivity_r2scan": 4.68, "share_of_exact_exchange": 0.214, "orbitals_of_the_edges_r2scan": {"valence": {"O 2p": 1.0}, "conduction": {"O 2p": 0.019, "Hf 5d": 0.228, "Ti 3d": 0.751}}, "gap_eV": {"r²SCAN": 2.934, "HSE06": 4.04, "dielectric-dependent hybrid": 4.452, "that hybrid with spin–orbit coupling": 4.447}, "structure_before_relaxing_A": {"symbols": ["O", "O", "O", "O", "O", "O", "O", "O", "O", "O", "O", "O", "Hf", "Hf", "Hf", "Ti", "Ba", "Ba", "Ba", "Ba"], "cell": [[5.812, 0.0, 0.0], [0.0, 5.812, 0.0], [0.0, 0.0, 8.289416]], "positions": [[1.3077, 1.5983, -0.207242], [4.2137, 1.3077, 0.207242], [1.5983, 4.5043, -0.207242], [4.5043, 4.2137, 0.207242], [0.290591, 0.0, 2.072354], [2.615409, 2.906, 2.072354], [1.3077, 1.5983, 4.35195], [4.2137, 1.3077, 3.937466], [1.5983, 4.5043, 4.35195], [4.5043, 4.2137, 3.937466], [-0.290591, 0.0, 6.217062], [3.196591, 2.906, 6.217062], [0.0, 0.0, 0.0], [2.906, 2.906, 0.0], [0.0, 0.0, 4.144708], [2.906, 2.906, 4.144708], [2.906, 0.0, 2.072354], [0.0, 2.906, 2.072354], [2.906, 0.0, 6.217062], [0.0, 2.906, 6.217062]]}, "structure_after_relaxing_A": {"symbols": ["O", "O", "O", "O", "O", "O", "O", "O", "O", "O", "O", "O", "Hf", "Hf", "Hf", "Ti", "Ba", "Ba", "Ba", "Ba"], "cell": [[5.812, 0.0, 0.0], [0.0, 5.812, 0.0], [0.000211, -0.000301, 8.288266]], "positions": [[1.447791, 1.461845, 8.290056], [4.349913, 1.447626, -0.001292], [1.462298, 4.364072, 8.289558], [4.36442, 4.349853, -0.001791], [-0.002101, -0.00016, 2.084431], [2.90797, 2.906308, 2.141244], [1.491892, 1.488594, 4.142654], [4.323311, 1.491581, 4.145231], [1.4889, 4.320118, 4.143035], [4.320319, 4.323104, 4.145612], [5.814312, -0.000142, 6.203835], [2.904241, 2.90539, 6.147021], [-0.0, -0.0, -0.0], [2.906, 2.906, -0.0], [0.000106, -0.000151, 4.144133], [2.906106, 2.905849, 4.144133], [2.905946, 0.000103, 2.109903], [0.000114, 2.906235, 2.109982], [2.906265, -0.000405, 6.178363], [9.7e-05, 2.905463, 6.178284]]}}, {"material": "LaSc₀.₂₅In₀.₇₅O₃", "is_an_ordered_model_of_an_alloy": true, "strains_along_the_cell_vectors_in_the_plane_percent": [0.0, 0.0], "principal_strains_in_the_plane_percent": [0.0, 0.0], "strain_along_the_growth_percent": -0.02, "mean_bonds_A": {"In–O": 2.166, "Sc–O": 2.113}, "mean_B_O_B_angles_degrees": {"in the plane": 146.2, "across the plane": 143.6}, "electronic_permittivity_r2scan": 4.49, "share_of_exact_exchange": 0.222, "orbitals_of_the_edges_r2scan": {"valence": {"O 2p": 0.926, "In 4d": 0.055, "La 5d": 0.008, "La 4f": 0.008}, "conduction": {"O 2s": 0.233, "O 2p": 0.151, "In 5s": 0.308, "Sc 4s": 0.016, "La 5s": 0.021, "La 6s": 0.223, "La 5d": 0.009, "La 4f": 0.03}}, "gap_eV": {"r²SCAN": 4.107, "HSE06": 4.959, "dielectric-dependent hybrid": 5.433, "that hybrid with spin–orbit coupling": 5.433}, "structure_before_relaxing_A": {"symbols": ["O", "O", "O", "O", "O", "O", "O", "O", "O", "O", "O", "O", "In", "In", "In", "Sc", "La", "La", "La", "La"], "cell": [[5.812, 0.0, 0.0], [0.0, 5.812, 0.0], [0.0, 0.0, 8.22]], "positions": [[1.3077, 1.5983, -0.205485], [4.2137, 1.3077, 0.205485], [1.5983, 4.5043, -0.205485], [4.5043, 4.2137, 0.205485], [0.290621, 0.0, 2.055], [2.615379, 2.906, 2.055], [1.3077, 1.5983, 4.315485], [4.2137, 1.3077, 3.904515], [1.5983, 4.5043, 4.315485], [4.5043, 4.2137, 3.904515], [-0.290621, 0.0, 6.165], [3.196621, 2.906, 6.165], [0.0, 0.0, 0.0], [2.906, 2.906, 0.0], [0.0, 0.0, 4.11], [2.906, 2.906, 4.11], [2.906, 0.0, 2.055], [0.0, 2.906, 2.055], [2.906, 0.0, 6.165], [0.0, 2.906, 6.165]]}, "structure_after_relaxing_A": {"symbols": ["O", "O", "O", "O", "O", "O", "O", "O", "O", "O", "O", "O", "In", "In", "In", "Sc", "La", "La", "La", "La"], "cell": [[5.812, 0.0, 0.0], [0.0, 5.812, 0.0], [0.000669, -0.008532, 8.218072]], "positions": [[1.156881, 1.740606, 7.717512], [4.061783, 1.157827, 0.488512], [1.750886, 4.645641, 7.729559], [4.655788, 4.062862, 0.500559], [0.645587, 0.23479, 2.057434], [2.283894, 3.131298, 2.093549], [1.205578, 1.747999, 4.56171], [4.062163, 1.196818, 3.643322], [1.750505, 4.60665, 4.57475], [4.607091, 4.055469, 3.656362], [5.167081, -0.243322, 6.160637], [3.528775, 2.67217, 6.124522], [-0.0, 0.0, -0.0], [2.906, 2.906, -0.0], [0.000334, -0.004266, 4.109036], [2.906334, 2.901734, 4.109036], [2.982206, -0.268828, 2.069669], [-0.061891, 2.641555, 2.076787], [2.830462, 0.260296, 6.148403], [0.06256, 3.161913, 6.141285]]}}], "superlattice": {"thicknesses_A": {"BaHf₀.₇₅Ti₀.₂₅O₃": 22.8, "LaSc₀.₂₅In₀.₇₅O₃": 26.7}, "atoms_held": [1, 3, 6, 8, 11, 14, 17, 20, 23, 26, 29, 31, 34, 36, 39, 42, 45, 48, 51, 53, 56, 59, 63, 66, 70, 73, 76, 79, 82, 85, 89, 92, 95, 98, 102, 105, 108, 111, 115, 118], "structure_before_relaxing_A": {"symbols": ["O", "O", "O", "O", "O", "O", "O", "O", "O", "O", "O", "O", "O", "O", "O", "O", "O", "O", "O", "O", "O", "O", "O", "O", "O", "O", "O", "O", "O", "O", "O", "O", "O", "Hf", "Hf", "Hf", "Hf", "Hf", "Hf", "Hf", "Hf", "Ti", "Ti", "Ti", "Ba", "Ba", "Ba", "Ba", "Ba", "Ba", "Ba", "Ba", "Ba", "Ba", "Ba", "O", "O", "O", "O", "O", "O", "O", "O", "O", "O", "O", "O", "O", "O", "O", "O", "O", "O", "O", "O", "O", "O", "O", "O", "O", "O", "O", "O", "O", "O", "O", "O", "O", "O", "O", "O", "O", "O", "O", "In", "In", "In", "In", "In", "In", "In", "In", "In", "In", "Sc", "Sc", "Sc", "La", "La", "La", "La", "La", "La", "La", "La", "La", "La", "La", "La", "La"], "cell": [[5.812, 0.0, 0.0], [0.0, 5.812, 0.0], [0.002754, -0.028557, 49.501466]], "positions": [[1.44758, 1.462146, 0.00179], [1.447791, 1.461845, 8.290056], [1.448002, 1.461544, 16.578322], [4.350124, 1.447325, 8.286974], [4.350335, 1.447024, 16.57524], [1.462087, 4.364373, 0.001292], [1.462298, 4.364072, 8.289558], [1.462509, 4.363771, 16.577824], [4.364631, 4.349552, 8.286475], [4.364842, 4.349251, 16.574741], [5.809899, -0.00016, 2.084431], [5.81011, -0.000461, 10.372697], [5.810321, -0.000762, 18.660963], [2.90797, 2.906308, 2.141244], [2.908181, 2.906007, 10.42951], [2.908392, 2.905706, 18.717776], [1.491892, 1.488594, 4.142654], [1.492103, 1.488293, 12.43092], [1.492314, 1.487992, 20.719186], [4.323311, 1.491581, 4.145231], [4.323522, 1.49128, 12.433497], [4.323733, 1.490979, 20.721763], [1.4889, 4.320118, 4.143035], [1.489111, 4.319817, 12.431301], [1.489322, 4.319516, 20.719567], [4.320319, 4.323104, 4.145612], [4.32053, 4.322803, 12.433878], [4.320741, 4.322502, 20.722144], [0.002312, -0.000142, 6.203835], [0.002523, -0.000443, 14.492101], [2.904241, 2.90539, 6.147021], [2.904452, 2.905089, 14.435287], [2.904663, 2.904788, 22.723553], [-0.0, 0.0, 0.0], [5.812211, -0.000301, 8.288266], [5.812422, -0.000602, 16.576532], [2.906211, 2.905699, 8.288266], [2.906422, 2.905398, 16.576532], [5.812106, -0.000151, 4.144133], [5.812317, -0.000452, 12.432399], [5.812528, -0.000753, 20.720665], [2.906106, 2.905849, 4.144133], [2.906317, 2.905548, 12.432399], [2.906528, 2.905247, 20.720665], [2.905946, 0.000103, 2.109903], [2.906157, -0.000198, 10.398169], [2.906368, -0.000499, 18.686435], [5.812114, 2.906235, 2.109982], [5.812325, 2.905934, 10.398248], [5.812536, 2.905633, 18.686514], [2.906265, -0.000405, 6.178363], [2.906476, -0.000706, 14.466629], [5.812097, 2.905463, 6.178284], [5.812308, 2.905162, 14.46655], [5.812519, 2.904861, 22.754816], [1.15696, 1.746177, 24.34669], [1.157629, 1.737645, 32.564762], [1.158298, 1.729113, 40.782834], [4.062531, 1.154866, 25.335762], [4.0632, 1.146334, 33.553834], [4.063869, 1.137802, 41.771906], [4.061783, 1.157827, 0.488512], [1.750965, 4.651212, 24.358737], [1.751634, 4.64268, 32.576809], [1.752303, 4.634148, 40.794881], [4.656536, 4.059901, 25.347809], [4.657205, 4.051369, 33.565881], [4.657874, 4.042837, 41.783953], [4.655788, 4.062862, 0.500559], [0.646335, 0.231829, 26.904684], [0.647004, 0.223297, 35.122756], [0.647673, 0.214765, 43.340828], [2.284642, 3.128337, 26.940799], [2.285311, 3.119805, 35.158871], [2.28598, 3.111273, 43.376943], [1.206326, 1.745038, 29.40896], [1.206995, 1.736506, 37.627032], [1.207664, 1.727974, 45.845104], [4.062911, 1.193857, 28.490572], [4.06358, 1.185325, 36.708644], [4.064249, 1.176793, 44.926716], [1.751253, 4.603689, 29.422], [1.751922, 4.595157, 37.640072], [1.752591, 4.586625, 45.858144], [4.607839, 4.052508, 28.503612], [4.608508, 4.043976, 36.721684], [4.609177, 4.035444, 44.939756], [5.16716, 5.574249, 22.789815], [5.167829, 5.565717, 31.007887], [5.168498, 5.557185, 39.225959], [5.169167, 5.548653, 47.444031], [3.529523, 2.669209, 30.971772], [3.530192, 2.660677, 39.189844], [3.530861, 2.652145, 47.407916], [5.812748, -0.002961, 24.84725], [5.813417, -0.011493, 33.065322], [5.814086, -0.020025, 41.283394], [2.906748, 2.903039, 24.84725], [2.907417, 2.894507, 33.065322], [2.908086, 2.885975, 41.283394], [2.906, 2.906, 0.0], [5.813082, -0.007227, 28.956286], [5.813751, -0.015759, 37.174358], [5.81442, -0.024291, 45.39243], [2.907082, 2.898773, 28.956286], [2.907751, 2.890241, 37.174358], [2.90842, 2.881709, 45.39243], [2.982954, 5.540211, 26.916919], [2.983623, 5.531679, 35.134991], [2.984292, 5.523147, 43.353063], [5.750857, 2.638594, 26.924037], [5.751526, 2.630062, 35.142109], [5.752195, 2.62153, 43.360181], [2.830541, 0.265867, 22.777581], [2.83121, 0.257335, 30.995653], [2.831879, 0.248803, 39.213725], [2.832548, 0.240271, 47.431797], [0.063308, 3.158952, 30.988535], [0.063977, 3.15042, 39.206607], [0.064646, 3.141888, 47.424679]]}, "structure_after_relaxing_A": {"symbols": ["O", "O", "O", "O", "O", "O", "O", "O", "O", "O", "O", "O", "O", "O", "O", "O", "O", "O", "O", "O", "O", "O", "O", "O", "O", "O", "O", "O", "O", "O", "O", "O", "O", "Hf", "Hf", "Hf", "Hf", "Hf", "Hf", "Hf", "Hf", "Ti", "Ti", "Ti", "Ba", "Ba", "Ba", "Ba", "Ba", "Ba", "Ba", "Ba", "Ba", "Ba", "Ba", "O", "O", "O", "O", "O", "O", "O", "O", "O", "O", "O", "O", "O", "O", "O", "O", "O", "O", "O", "O", "O", "O", "O", "O", "O", "O", "O", "O", "O", "O", "O", "O", "O", "O", "O", "O", "O", "O", "O", "In", "In", "In", "In", "In", "In", "In", "In", "In", "In", "Sc", "Sc", "Sc", "La", "La", "La", "La", "La", "La", "La", "La", "La", "La", "La", "La", "La"], "cell": [[5.812, 0.0, 0.0], [0.0, 5.812, 0.0], [0.002754, -0.028557, 49.501466]], "positions": [[1.19635, 1.659268, -0.426359], [1.447791, 1.461845, 8.290056], [1.464227, 1.439563, 16.550445], [4.350124, 1.447325, 8.286974], [4.370254, 1.4702, 16.620093], [1.646431, 4.630788, -0.415069], [1.462298, 4.364072, 8.289558], [1.434038, 4.341337, 16.536775], [4.364631, 4.349552, 8.286475], [4.341113, 4.370426, 16.610749], [5.978238, 0.026813, 2.051717], [5.81011, -0.000461, 10.372697], [5.896264, -0.023929, 18.672267], [2.771251, 2.918597, 2.20292], [2.908181, 2.906007, 10.42951], [2.787806, 2.91063, 18.712651], [1.51057, 1.462179, 4.20566], [1.492103, 1.488293, 12.43092], [1.483942, 1.440722, 20.893955], [4.339766, 1.480194, 4.10218], [4.323522, 1.49128, 12.433497], [4.304743, 1.460752, 20.575164], [1.471011, 4.300111, 4.205273], [1.489111, 4.319817, 12.431301], [1.541608, 4.383212, 20.904894], [4.329309, 4.331169, 4.101647], [4.32053, 4.322803, 12.433878], [4.320317, 4.300438, 20.594887], [-0.020995, 1.5e-05, 6.202856], [0.002523, -0.000443, 14.492101], [2.931903, 2.903269, 6.158187], [2.904452, 2.905089, 14.435287], [3.170142, 2.75696, 22.621153], [-0.057231, 0.026479, -0.019637], [5.812211, -0.000301, 8.288266], [5.815638, -0.001296, 16.578028], [2.906211, 2.905699, 8.288266], [2.89485, 2.90914, 16.580672], [5.812618, -0.013113, 4.150287], [5.812317, -0.000452, 12.432399], [5.803819, 0.037755, 20.735577], [2.86628, 2.888626, 4.134406], [2.906317, 2.905548, 12.432399], [2.976132, 2.980882, 20.734914], [2.910566, -0.03537, 2.155261], [2.906157, -0.000198, 10.398169], [2.901617, 0.02063, 18.677886], [5.793046, 2.880421, 2.15568], [5.812325, 2.905934, 10.398248], [5.820063, 2.909345, 18.670028], [2.909714, -0.005957, 6.187444], [2.906476, -0.000706, 14.466629], [5.800365, 2.900629, 6.186939], [5.812308, 2.905162, 14.46655], [5.856519, 2.991148, 22.771284], [1.320463, 1.627378, 24.476802], [1.157629, 1.737645, 32.564762], [1.160777, 1.731707, 40.780007], [4.145854, 1.173833, 25.213357], [4.0632, 1.146334, 33.553834], [4.072109, 1.150947, 41.779669], [4.089562, 1.145841, 0.12628], [1.900056, 4.716293, 24.403022], [1.751634, 4.64268, 32.576809], [1.749989, 4.635918, 40.789519], [4.69426, 4.056407, 25.315801], [4.657205, 4.051369, 33.565881], [4.6522, 4.05598, 41.793128], [4.693761, 4.099497, 0.130182], [0.657596, 0.20178, 26.926785], [0.647004, 0.223297, 35.122756], [0.657164, 0.223577, 43.329018], [2.310378, 3.154898, 26.944448], [2.285311, 3.119805, 35.158871], [2.281493, 3.121769, 43.368307], [1.215433, 1.748864, 29.395892], [1.206995, 1.736506, 37.627032], [1.204017, 1.73596, 45.845347], [4.077703, 1.200991, 28.447028], [4.06358, 1.185325, 36.708644], [4.062631, 1.168452, 44.941776], [1.756739, 4.596765, 29.443341], [1.751922, 4.595157, 37.640072], [1.766009, 4.601668, 45.861315], [4.62807, 4.04688, 28.494606], [4.608508, 4.043976, 36.721684], [4.627375, 4.030872, 44.961744], [5.339209, 5.783825, 22.741947], [5.167124, 5.569566, 31.005732], [5.168498, 5.557185, 39.225959], [5.270915, 5.623743, 47.438077], [3.540425, 2.66407, 30.968556], [3.530192, 2.660677, 39.189844], [3.473793, 2.688693, 47.367102], [5.89406, -0.047737, 24.853211], [5.813417, -0.011493, 33.065322], [5.815616, -0.015288, 41.277988], [2.925863, 2.910624, 24.859887], [2.907417, 2.894507, 33.065322], [2.907511, 2.891565, 41.280304], [2.929305, 2.944446, -0.007475], [5.819833, -0.012149, 28.9588], [5.813751, -0.015759, 37.174358], [5.838373, -0.023371, 45.371007], [2.926607, 2.913291, 28.95155], [2.907751, 2.890241, 37.174358], [2.891595, 2.890054, 45.385743], [3.006169, 5.57001, 26.852648], [2.983623, 5.531679, 35.134991], [2.992918, 5.529681, 43.354365], [5.787491, 2.624897, 26.925247], [5.751526, 2.630062, 35.142109], [5.748809, 2.625983, 43.358861], [2.906915, 0.257042, 22.776396], [2.831257, 0.259319, 30.992366], [2.831879, 0.248803, 39.213725], [2.865766, 0.250399, 47.442011], [0.075612, 3.160467, 30.98087], [0.063977, 3.15042, 39.206607], [0.021315, 3.121456, 47.429673]]}}, "run_times": ["r²SCAN relaxation of a strained layer in the DFT code, 4 runs (20 atoms): 44 to 96 s each on 16 vCPUs (AMD EPYC, Intel Xeon).", "r²SCAN bands and permittivity of a strained layer in the DFT code, 2 runs (20 atoms): 118 to 158 s each on 16 vCPUs (AMD EPYC, Intel Xeon).", "r²SCAN, HSE06, dielectric-dependent hybrid and spin–orbit levels of a strained layer in the DFT code, 2 runs (20 atoms): 202 to 380 s each on 16 vCPUs (AMD EPYC, Intel Xeon).", "r²SCAN relaxation of the superlattice (120 atoms): 385 s on 16 vCPUs (AMD EPYC)."]}